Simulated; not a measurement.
{"series": "dissociative adsorption, as the reaction changes (crystal: Si; face: (110); cover of the other sites: H; at two bonded surface atoms (bare Ge and bare Ge))", "what_changes": "the reaction", "about": "These values are gathered from the members' own records, and the series may have further members that aren't given here. A pair of members is compared in the methods that have both. The methods disagree on it if two put it in opposite orders, each by more than any stated margin, and it's otherwise too close to tell if one is within that margin. Signs are counted likewise. A percentage is null where the mean size is within the margin. Agreement between methods doesn't show that they're right.", "quantities": [{"quantity": "the barrier from the lowest earlier minimum on the surface to the saddle, in eV", "methods_and_checks": ["Plane-wave PAW DFT on slabs in the DFT code, with no zero-point terms. A learned potential proposed the structures, r²SCAN+rVV10 converged them, and any other method is a single point on those. This sort of step missed our check against measurements. Against 3 measured activation energies of hydrides' and HCl's sticking on Si(001) and Ge(001), with zero-point terms added and the lowest of our mechanisms for each, r²SCAN+rVV10 was off by 0.33 eV on average (98% of their mean size), and too low in each. On the same structures the error was 0.26 eV (77%) in HSE06-D3(BJ), 0.21 eV (62%) in rev-vdW-DF2, 0.19 eV (57%) in RPBE. An apparent activation energy of sticking is only a rough measure of the saddle's energy from the gas. RPBE has no dispersion term, so can put a state that dispersion binds, as it does a large adsorbed molecule, far too high. The methods' agreement is therefore also counted without it. A value “on a cluster” is a hybrid's on the slab, corrected to the named method on a cluster that is cut from it, and so isn't independent of that hybrid's."], "members": [{"member": "AsH₃(g) → AsH₂* + H*", "r²SCAN+rVV10": 0.61, "CCSD(T) on a cluster": 0.78, "HSE06-D3(BJ)": 0.7, "rev-vdW-DF2": 0.64, "RPBE": 0.63, "ωB97M-V on a cluster": 0.93}, {"member": "BH₃(g) → BH₂* + H*", "r²SCAN+rVV10": 0.08, "CCSD(T) on a cluster": 0.0, "HSE06-D3(BJ)": 0.07, "rev-vdW-DF2": 0.13, "RPBE": 0.15, "ωB97M-V on a cluster": 0.01}, {"member": "B₂H₆(g) → BH₃* + BH₃(g)", "note": "Only a part of the step has a saddle."}, {"member": "GeH₄(g) → GeH₃* + H*", "r²SCAN+rVV10": 0.76, "CCSD(T) on a cluster": 0.88, "HSE06-D3(BJ)": 0.81, "rev-vdW-DF2": 0.83, "RPBE": 0.8, "ωB97M-V on a cluster": 0.92}, {"member": "Ge₂H₆(g) → GeH₃* + GeH₃*", "note": "Its own record lists a doubt.", "r²SCAN+rVV10": 0.75, "CCSD(T) on a cluster": 0.86, "HSE06-D3(BJ)": 0.75, "rev-vdW-DF2": 0.74, "RPBE": 0.84, "ωB97M-V on a cluster": 0.89}, {"member": "PH₃(g) → PH₂* + H*", "r²SCAN+rVV10": 0.75, "CCSD(T) on a cluster": 0.96, "HSE06-D3(BJ)": 0.87, "rev-vdW-DF2": 0.79, "RPBE": 0.78, "ωB97M-V on a cluster": 1.1}, {"member": "SiHCl₃(g) → SiHCl₂* + Cl*", "r²SCAN+rVV10": 0.42, "CCSD(T) on a cluster": 0.52, "HSE06-D3(BJ)": 0.44, "rev-vdW-DF2": 0.47, "RPBE": 0.65, "ωB97M-V on a cluster": 0.5}, {"member": "SiH₂Cl₂(g) → SiHCl₂* + H*", "r²SCAN+rVV10": 0.61, "CCSD(T) on a cluster": 0.78, "HSE06-D3(BJ)": 0.69, "rev-vdW-DF2": 0.76, "RPBE": 0.77, "ωB97M-V on a cluster": 0.8}, {"member": "SiH₂Cl₂(g) → SiH₂Cl* + Cl*", "r²SCAN+rVV10": 0.37, "CCSD(T) on a cluster": 0.46, "HSE06-D3(BJ)": 0.38, "rev-vdW-DF2": 0.45, "RPBE": 0.54, "ωB97M-V on a cluster": 0.47}, {"member": "SiH₃CH₃(g) → SiH₂CH₃* + H*", "r²SCAN+rVV10": 0.68, "CCSD(T) on a cluster": 0.8, "HSE06-D3(BJ)": 0.74, "rev-vdW-DF2": 0.8, "RPBE": 0.79, "ωB97M-V on a cluster": 0.83}, {"member": "SiH₄(g) → SiH₃* + H*", "r²SCAN+rVV10": 0.67, "CCSD(T) on a cluster": 0.82, "HSE06-D3(BJ)": 0.74, "rev-vdW-DF2": 0.81, "RPBE": 0.77, "ωB97M-V on a cluster": 0.86}, {"member": "Si₂H₆(g) → SiH₃* + SiH₃*", "r²SCAN+rVV10": 0.75, "CCSD(T) on a cluster": 0.89, "HSE06-D3(BJ)": 0.76, "rev-vdW-DF2": 0.85, "RPBE": 0.94, "ωB97M-V on a cluster": 0.9}, {"member": "Si₂H₆(g) → Si₂H₅* + H*", "r²SCAN+rVV10": 0.61, "CCSD(T) on a cluster": 0.71, "HSE06-D3(BJ)": 0.65, "rev-vdW-DF2": 0.72, "RPBE": 0.71, "ωB97M-V on a cluster": 0.77}], "agreement": {"margin": 0.03, "all methods but CCSD(T) on a cluster and RPBE and ωB97M-V on a cluster": {"on_each_member's_sign": {"agree": 12, "disagree": 0}, "on_each_pair's_order": {"agree": 44, "disagree": 5, "too_close_to_tell": 17}}, "all methods": {"on_each_member's_sign": {"agree": 11, "disagree": 0, "too_close_to_tell": 1}, "on_each_pair's_order": {"agree": 35, "disagree": 12, "too_close_to_tell": 19}}, "HSE06-D3(BJ) against r²SCAN+rVV10": {"on_each_member's_sign": {"agree": 12, "disagree": 0}, "on_each_pair's_order": {"agree": 52, "disagree": 0, "too_close_to_tell": 14}, "mean_difference": 0.045, "mean_absolute_difference_as_percent_of_the_mean_size": 7.9, "mean_absolute_difference_in_changes_between_members_as_percent_of_their_mean_size": 22.3}, "rev-vdW-DF2 against r²SCAN+rVV10": {"on_each_member's_sign": {"agree": 12, "disagree": 0}, "on_each_pair's_order": {"agree": 46, "disagree": 2, "too_close_to_tell": 18}, "mean_difference": 0.0775, "mean_absolute_difference_as_percent_of_the_mean_size": 13.5, "mean_absolute_difference_in_changes_between_members_as_percent_of_their_mean_size": 26.6}, "CCSD(T) on a cluster against r²SCAN+rVV10": {"on_each_member's_sign": {"agree": 11, "disagree": 0, "too_close_to_tell": 1}, "on_each_pair's_order": {"agree": 54, "disagree": 0, "too_close_to_tell": 12}, "mean_difference": 0.117, "mean_absolute_difference_as_percent_of_the_mean_size": 22.1, "mean_absolute_difference_in_changes_between_members_as_percent_of_their_mean_size": 33.4}, "RPBE against r²SCAN+rVV10": {"on_each_member's_sign": {"agree": 12, "disagree": 0}, "on_each_pair's_order": {"agree": 47, "disagree": 0, "too_close_to_tell": 19}, "mean_difference": 0.109, "mean_absolute_difference_as_percent_of_the_mean_size": 18.6, "mean_absolute_difference_in_changes_between_members_as_percent_of_their_mean_size": 36.5}, "ωB97M-V on a cluster against r²SCAN+rVV10": {"on_each_member's_sign": {"agree": 11, "disagree": 0, "too_close_to_tell": 1}, "on_each_pair's_order": {"agree": 48, "disagree": 3, "too_close_to_tell": 15}, "mean_difference": 0.16, "mean_absolute_difference_as_percent_of_the_mean_size": 29.2, "mean_absolute_difference_in_changes_between_members_as_percent_of_their_mean_size": 54.3}}}, {"quantity": "the largest rise on the whole way from the reactants to the products, any desorption included, in eV", "methods_and_checks": ["Plane-wave PAW DFT on slabs in the DFT code, with no zero-point terms. A learned potential proposed the structures, r²SCAN+rVV10 converged them, and any other method is a single point on those. This sort of step missed our check against measurements. Against 3 measured activation energies of hydrides' and HCl's sticking on Si(001) and Ge(001), with zero-point terms added and the lowest of our mechanisms for each, r²SCAN+rVV10 was off by 0.33 eV on average (98% of their mean size), and too low in each. On the same structures the error was 0.26 eV (77%) in HSE06-D3(BJ), 0.21 eV (62%) in rev-vdW-DF2, 0.19 eV (57%) in RPBE. An apparent activation energy of sticking is only a rough measure of the saddle's energy from the gas. RPBE has no dispersion term, so can put a state that dispersion binds, as it does a large adsorbed molecule, far too high. The methods' agreement is therefore also counted without it. A value “on a cluster” is a hybrid's on the slab, corrected to the named method on a cluster that is cut from it, and so isn't independent of that hybrid's."], "members": [{"member": "AsH₃(g) → AsH₂* + H*", "r²SCAN+rVV10": 0.61, "CCSD(T) on a cluster": 0.78, "HSE06-D3(BJ)": 0.7, "rev-vdW-DF2": 0.64, "RPBE": 0.63, "ωB97M-V on a cluster": 0.93}, {"member": "BH₃(g) → BH₂* + H*", "r²SCAN+rVV10": 0.08, "CCSD(T) on a cluster": 0.0, "HSE06-D3(BJ)": 0.07, "rev-vdW-DF2": 0.13, "RPBE": 0.15, "ωB97M-V on a cluster": 0.01}, {"member": "B₂H₆(g) → BH₃* + BH₃(g)", "note": "Its own record lists a doubt.", "r²SCAN+rVV10": 1.13, "CCSD(T) on a cluster": 1.03, "HSE06-D3(BJ)": 1.27, "rev-vdW-DF2": 1.27, "RPBE": 1.25, "ωB97M-V on a cluster": 1.15}, {"member": "GeH₄(g) → GeH₃* + H*", "r²SCAN+rVV10": 0.76, "CCSD(T) on a cluster": 0.88, "HSE06-D3(BJ)": 0.81, "rev-vdW-DF2": 0.83, "RPBE": 0.98, "ωB97M-V on a cluster": 0.92}, {"member": "Ge₂H₆(g) → GeH₃* + GeH₃*", "note": "Its own record lists a doubt.", "r²SCAN+rVV10": 0.75, "CCSD(T) on a cluster": 0.86, "HSE06-D3(BJ)": 0.75, "rev-vdW-DF2": 0.74, "RPBE": 1.06, "ωB97M-V on a cluster": 0.89}, {"member": "PH₃(g) → PH₂* + H*", "r²SCAN+rVV10": 0.75, "CCSD(T) on a cluster": 0.96, "HSE06-D3(BJ)": 0.87, "rev-vdW-DF2": 0.79, "RPBE": 0.78, "ωB97M-V on a cluster": 1.1}, {"member": "SiHCl₃(g) → SiHCl₂* + Cl*", "r²SCAN+rVV10": 0.42, "CCSD(T) on a cluster": 0.52, "HSE06-D3(BJ)": 0.44, "rev-vdW-DF2": 0.47, "RPBE": 0.88, "ωB97M-V on a cluster": 0.5}, {"member": "SiH₂Cl₂(g) → SiHCl₂* + H*", "r²SCAN+rVV10": 0.61, "CCSD(T) on a cluster": 0.78, "HSE06-D3(BJ)": 0.69, "rev-vdW-DF2": 0.76, "RPBE": 1.03, "ωB97M-V on a cluster": 0.8}, {"member": "SiH₂Cl₂(g) → SiH₂Cl* + Cl*", "r²SCAN+rVV10": 0.37, "CCSD(T) on a cluster": 0.46, "HSE06-D3(BJ)": 0.38, "rev-vdW-DF2": 0.45, "RPBE": 0.76, "ωB97M-V on a cluster": 0.47}, {"member": "SiH₃CH₃(g) → SiH₂CH₃* + H*", "r²SCAN+rVV10": 0.68, "CCSD(T) on a cluster": 0.8, "HSE06-D3(BJ)": 0.74, "rev-vdW-DF2": 0.8, "RPBE": 0.97, "ωB97M-V on a cluster": 0.83}, {"member": "SiH₄(g) → SiH₃* + H*", "r²SCAN+rVV10": 0.67, "CCSD(T) on a cluster": 0.82, "HSE06-D3(BJ)": 0.74, "rev-vdW-DF2": 0.81, "RPBE": 0.96, "ωB97M-V on a cluster": 0.86}, {"member": "Si₂H₆(g) → SiH₃* + SiH₃*", "r²SCAN+rVV10": 0.75, "CCSD(T) on a cluster": 0.89, "HSE06-D3(BJ)": 0.76, "rev-vdW-DF2": 0.85, "RPBE": 1.18, "ωB97M-V on a cluster": 0.9}, {"member": "Si₂H₆(g) → Si₂H₅* + H*", "r²SCAN+rVV10": 0.61, "CCSD(T) on a cluster": 0.71, "HSE06-D3(BJ)": 0.65, "rev-vdW-DF2": 0.72, "RPBE": 0.95, "ωB97M-V on a cluster": 0.77}], "agreement": {"margin": 0.03, "all methods but CCSD(T) on a cluster and RPBE and ωB97M-V on a cluster": {"on_each_member's_sign": {"agree": 13, "disagree": 0}, "on_each_pair's_order": {"agree": 56, "disagree": 5, "too_close_to_tell": 17}}, "all methods": {"on_each_member's_sign": {"agree": 12, "disagree": 0, "too_close_to_tell": 1}, "on_each_pair's_order": {"agree": 40, "disagree": 22, "too_close_to_tell": 16}}, "HSE06-D3(BJ) against r²SCAN+rVV10": {"on_each_member's_sign": {"agree": 13, "disagree": 0}, "on_each_pair's_order": {"agree": 64, "disagree": 0, "too_close_to_tell": 14}, "mean_difference": 0.0523, "mean_absolute_difference_as_percent_of_the_mean_size": 8.5, "mean_absolute_difference_in_changes_between_members_as_percent_of_their_mean_size": 20.8}, "rev-vdW-DF2 against r²SCAN+rVV10": {"on_each_member's_sign": {"agree": 13, "disagree": 0}, "on_each_pair's_order": {"agree": 58, "disagree": 2, "too_close_to_tell": 18}, "mean_difference": 0.0823, "mean_absolute_difference_as_percent_of_the_mean_size": 13.3, "mean_absolute_difference_in_changes_between_members_as_percent_of_their_mean_size": 22.0}, "CCSD(T) on a cluster against r²SCAN+rVV10": {"on_each_member's_sign": {"agree": 12, "disagree": 0, "too_close_to_tell": 1}, "on_each_pair's_order": {"agree": 66, "disagree": 0, "too_close_to_tell": 12}, "mean_difference": 0.1, "mean_absolute_difference_as_percent_of_the_mean_size": 20.3, "mean_absolute_difference_in_changes_between_members_as_percent_of_their_mean_size": 35.5}, "RPBE against r²SCAN+rVV10": {"on_each_member's_sign": {"agree": 13, "disagree": 0}, "on_each_pair's_order": {"agree": 51, "disagree": 10, "too_close_to_tell": 17}, "mean_difference": 0.261, "mean_absolute_difference_as_percent_of_the_mean_size": 41.4, "mean_absolute_difference_in_changes_between_members_as_percent_of_their_mean_size": 68.8}, "ωB97M-V on a cluster against r²SCAN+rVV10": {"on_each_member's_sign": {"agree": 12, "disagree": 0, "too_close_to_tell": 1}, "on_each_pair's_order": {"agree": 60, "disagree": 3, "too_close_to_tell": 15}, "mean_difference": 0.149, "mean_absolute_difference_as_percent_of_the_mean_size": 25.4, "mean_absolute_difference_in_changes_between_members_as_percent_of_their_mean_size": 46.2}}}, {"quantity": "the saddle's energy from the gas, in eV", "methods_and_checks": ["Plane-wave PAW DFT on slabs in the DFT code, with no zero-point terms. A learned potential proposed the structures, r²SCAN+rVV10 converged them, and any other method is a single point on those. This sort of step missed our check against measurements. Against 3 measured activation energies of hydrides' and HCl's sticking on Si(001) and Ge(001), with zero-point terms added and the lowest of our mechanisms for each, r²SCAN+rVV10 was off by 0.33 eV on average (98% of their mean size), and too low in each. On the same structures the error was 0.26 eV (77%) in HSE06-D3(BJ), 0.21 eV (62%) in rev-vdW-DF2, 0.19 eV (57%) in RPBE. An apparent activation energy of sticking is only a rough measure of the saddle's energy from the gas. RPBE has no dispersion term, so can put a state that dispersion binds, as it does a large adsorbed molecule, far too high. The methods' agreement is therefore also counted without it. A value “on a cluster” is a hybrid's on the slab, corrected to the named method on a cluster that is cut from it, and so isn't independent of that hybrid's."], "members": [{"member": "AsH₃(g) → AsH₂* + H*", "r²SCAN+rVV10": -0.07, "CCSD(T) on a cluster": 0.05, "HSE06-D3(BJ)": -0.15, "rev-vdW-DF2": 0.1, "RPBE": 0.62, "ωB97M-V on a cluster": 0.17}, {"member": "BH₃(g) → BH₂* + H*", "r²SCAN+rVV10": -1.23, "CCSD(T) on a cluster": -1.15, "HSE06-D3(BJ)": -1.22, "rev-vdW-DF2": -0.92, "RPBE": -0.54, "ωB97M-V on a cluster": -1.11}, {"member": "B₂H₆(g) → BH₃* + BH₃(g)", "note": "Only a part of the step has a saddle."}, {"member": "GeH₄(g) → GeH₃* + H*", "r²SCAN+rVV10": 0.42, "CCSD(T) on a cluster": 0.54, "HSE06-D3(BJ)": 0.35, "rev-vdW-DF2": 0.53, "RPBE": 0.98, "ωB97M-V on a cluster": 0.52}, {"member": "Ge₂H₆(g) → GeH₃* + GeH₃*", "note": "Its own record lists a doubt.", "r²SCAN+rVV10": 0.29, "CCSD(T) on a cluster": 0.37, "HSE06-D3(BJ)": 0.13, "rev-vdW-DF2": 0.33, "RPBE": 1.06, "ωB97M-V on a cluster": 0.35}, {"member": "PH₃(g) → PH₂* + H*", "r²SCAN+rVV10": -0.14, "CCSD(T) on a cluster": 0.05, "HSE06-D3(BJ)": -0.15, "rev-vdW-DF2": 0.05, "RPBE": 0.56, "ωB97M-V on a cluster": 0.19}, {"member": "SiHCl₃(g) → SiHCl₂* + Cl*", "r²SCAN+rVV10": 0.05, "CCSD(T) on a cluster": 0.08, "HSE06-D3(BJ)": -0.08, "rev-vdW-DF2": 0.12, "RPBE": 0.88, "ωB97M-V on a cluster": 0.01}, {"member": "SiH₂Cl₂(g) → SiHCl₂* + H*", "r²SCAN+rVV10": 0.22, "CCSD(T) on a cluster": 0.34, "HSE06-D3(BJ)": 0.14, "rev-vdW-DF2": 0.38, "RPBE": 1.03, "ωB97M-V on a cluster": 0.32}, {"member": "SiH₂Cl₂(g) → SiH₂Cl* + Cl*", "r²SCAN+rVV10": -0.01, "CCSD(T) on a cluster": 0.04, "HSE06-D3(BJ)": -0.12, "rev-vdW-DF2": 0.1, "RPBE": 0.76, "ωB97M-V on a cluster": -0.01}, {"member": "SiH₃CH₃(g) → SiH₂CH₃* + H*", "r²SCAN+rVV10": 0.25, "CCSD(T) on a cluster": 0.36, "HSE06-D3(BJ)": 0.18, "rev-vdW-DF2": 0.4, "RPBE": 0.97, "ωB97M-V on a cluster": 0.33}, {"member": "SiH₄(g) → SiH₃* + H*", "r²SCAN+rVV10": 0.36, "CCSD(T) on a cluster": 0.49, "HSE06-D3(BJ)": 0.31, "rev-vdW-DF2": 0.52, "RPBE": 0.96, "ωB97M-V on a cluster": 0.48}, {"member": "Si₂H₆(g) → SiH₃* + SiH₃*", "r²SCAN+rVV10": 0.34, "CCSD(T) on a cluster": 0.44, "HSE06-D3(BJ)": 0.17, "rev-vdW-DF2": 0.46, "RPBE": 1.18, "ωB97M-V on a cluster": 0.39}, {"member": "Si₂H₆(g) → Si₂H₅* + H*", "r²SCAN+rVV10": 0.19, "CCSD(T) on a cluster": 0.25, "HSE06-D3(BJ)": 0.07, "rev-vdW-DF2": 0.33, "RPBE": 0.95, "ωB97M-V on a cluster": 0.27}], "agreement": {"margin": 0.03, "all methods but CCSD(T) on a cluster and RPBE and ωB97M-V on a cluster": {"on_each_member's_sign": {"agree": 8, "disagree": 4}, "on_each_pair's_order": {"agree": 52, "disagree": 2, "too_close_to_tell": 12}}, "all methods": {"on_each_member's_sign": {"agree": 8, "disagree": 4}, "on_each_pair's_order": {"agree": 41, "disagree": 13, "too_close_to_tell": 12}}, "HSE06-D3(BJ) against r²SCAN+rVV10": {"on_each_member's_sign": {"agree": 10, "disagree": 1, "too_close_to_tell": 1}, "on_each_pair's_order": {"agree": 56, "disagree": 1, "too_close_to_tell": 9}, "mean_difference": -0.0867, "mean_absolute_difference_as_percent_of_the_mean_size": 29.7, "mean_absolute_difference_in_changes_between_members_as_percent_of_their_mean_size": 15.4}, "rev-vdW-DF2 against r²SCAN+rVV10": {"on_each_member's_sign": {"agree": 9, "disagree": 2, "too_close_to_tell": 1}, "on_each_pair's_order": {"agree": 56, "disagree": 2, "too_close_to_tell": 8}, "mean_difference": 0.144, "mean_absolute_difference_as_percent_of_the_mean_size": 48.5, "mean_absolute_difference_in_changes_between_members_as_percent_of_their_mean_size": 17.5}, "CCSD(T) on a cluster against r²SCAN+rVV10": {"on_each_member's_sign": {"agree": 9, "disagree": 2, "too_close_to_tell": 1}, "on_each_pair's_order": {"agree": 56, "disagree": 0, "too_close_to_tell": 10}, "mean_difference": 0.0992, "mean_absolute_difference_as_percent_of_the_mean_size": 33.3, "mean_absolute_difference_in_changes_between_members_as_percent_of_their_mean_size": 11.7}, "RPBE against r²SCAN+rVV10": {"on_each_member's_sign": {"agree": 9, "disagree": 2, "too_close_to_tell": 1}, "on_each_pair's_order": {"agree": 51, "disagree": 5, "too_close_to_tell": 10}, "mean_difference": 0.728, "mean_absolute_difference_as_percent_of_the_mean_size": 244.8, "mean_absolute_difference_in_changes_between_members_as_percent_of_their_mean_size": 24.0}, "ωB97M-V on a cluster against r²SCAN+rVV10": {"on_each_member's_sign": {"agree": 8, "disagree": 2, "too_close_to_tell": 2}, "on_each_pair's_order": {"agree": 55, "disagree": 4, "too_close_to_tell": 7}, "mean_difference": 0.103, "mean_absolute_difference_as_percent_of_the_mean_size": 37.0, "mean_absolute_difference_in_changes_between_members_as_percent_of_their_mean_size": 25.7}}}, {"quantity": "the adsorption energy, in eV", "methods_and_checks": ["Plane-wave PAW DFT on slabs in the DFT code, with no zero-point terms. A learned potential proposed the structures, r²SCAN+rVV10 converged them, and any other method is a single point on those. This sort of step missed our check against measurements. Against 3 measured activation energies of hydrides' and HCl's sticking on Si(001) and Ge(001), with zero-point terms added and the lowest of our mechanisms for each, r²SCAN+rVV10 was off by 0.33 eV on average (98% of their mean size), and too low in each. On the same structures the error was 0.26 eV (77%) in HSE06-D3(BJ), 0.21 eV (62%) in rev-vdW-DF2, 0.19 eV (57%) in RPBE. An apparent activation energy of sticking is only a rough measure of the saddle's energy from the gas. RPBE has no dispersion term, so can put a state that dispersion binds, as it does a large adsorbed molecule, far too high. The methods' agreement is therefore also counted without it. A value “on a cluster” is a hybrid's on the slab, corrected to the named method on a cluster that is cut from it, and so isn't independent of that hybrid's."], "members": [{"member": "AsH₃(g) → AsH₂* + H*", "r²SCAN+rVV10": -0.68, "CCSD(T) on a cluster": -0.73, "HSE06-D3(BJ)": -0.86, "rev-vdW-DF2": -0.54, "RPBE": -0.02, "ωB97M-V on a cluster": -0.76}, {"member": "BH₃(g) → BH₂* + H*", "r²SCAN+rVV10": -1.31, "CCSD(T) on a cluster": -1.15, "HSE06-D3(BJ)": -1.29, "rev-vdW-DF2": -1.06, "RPBE": -0.69, "ωB97M-V on a cluster": -1.13}, {"member": "B₂H₆(g) → BH₃* + BH₃(g)", "note": "Its own record lists a doubt.", "r²SCAN+rVV10": -0.29, "CCSD(T) on a cluster": -0.31, "HSE06-D3(BJ)": -0.38, "rev-vdW-DF2": -0.28, "RPBE": 0.17, "ωB97M-V on a cluster": -0.36}, {"member": "GeH₄(g) → GeH₃* + H*", "r²SCAN+rVV10": -0.34, "CCSD(T) on a cluster": -0.35, "HSE06-D3(BJ)": -0.45, "rev-vdW-DF2": -0.3, "RPBE": 0.17, "ωB97M-V on a cluster": -0.4}, {"member": "Ge₂H₆(g) → GeH₃* + GeH₃*", "note": "Its own record lists a doubt.", "r²SCAN+rVV10": -0.46, "CCSD(T) on a cluster": -0.49, "HSE06-D3(BJ)": -0.62, "rev-vdW-DF2": -0.42, "RPBE": 0.22, "ωB97M-V on a cluster": -0.54}, {"member": "PH₃(g) → PH₂* + H*", "r²SCAN+rVV10": -0.9, "CCSD(T) on a cluster": -0.91, "HSE06-D3(BJ)": -1.03, "rev-vdW-DF2": -0.74, "RPBE": -0.22, "ωB97M-V on a cluster": -0.91}, {"member": "SiHCl₃(g) → SiHCl₂* + Cl*", "r²SCAN+rVV10": -0.37, "CCSD(T) on a cluster": -0.44, "HSE06-D3(BJ)": -0.52, "rev-vdW-DF2": -0.35, "RPBE": 0.23, "ωB97M-V on a cluster": -0.49}, {"member": "SiH₂Cl₂(g) → SiHCl₂* + H*", "r²SCAN+rVV10": -0.39, "CCSD(T) on a cluster": -0.44, "HSE06-D3(BJ)": -0.55, "rev-vdW-DF2": -0.38, "RPBE": 0.27, "ωB97M-V on a cluster": -0.48}, {"member": "SiH₂Cl₂(g) → SiH₂Cl* + Cl*", "r²SCAN+rVV10": -0.37, "CCSD(T) on a cluster": -0.42, "HSE06-D3(BJ)": -0.5, "rev-vdW-DF2": -0.35, "RPBE": 0.22, "ωB97M-V on a cluster": -0.48}, {"member": "SiH₃CH₃(g) → SiH₂CH₃* + H*", "r²SCAN+rVV10": -0.44, "CCSD(T) on a cluster": -0.44, "HSE06-D3(BJ)": -0.56, "rev-vdW-DF2": -0.39, "RPBE": 0.18, "ωB97M-V on a cluster": -0.5}, {"member": "SiH₄(g) → SiH₃* + H*", "r²SCAN+rVV10": -0.32, "CCSD(T) on a cluster": -0.33, "HSE06-D3(BJ)": -0.43, "rev-vdW-DF2": -0.29, "RPBE": 0.18, "ωB97M-V on a cluster": -0.38}, {"member": "Si₂H₆(g) → SiH₃* + SiH₃*", "r²SCAN+rVV10": -0.41, "CCSD(T) on a cluster": -0.45, "HSE06-D3(BJ)": -0.58, "rev-vdW-DF2": -0.39, "RPBE": 0.24, "ωB97M-V on a cluster": -0.5}, {"member": "Si₂H₆(g) → Si₂H₅* + H*", "r²SCAN+rVV10": -0.41, "CCSD(T) on a cluster": -0.45, "HSE06-D3(BJ)": -0.58, "rev-vdW-DF2": -0.39, "RPBE": 0.24, "ωB97M-V on a cluster": -0.5}], "agreement": {"margin": 0.03, "all methods but CCSD(T) on a cluster and RPBE and ωB97M-V on a cluster": {"on_each_member's_sign": {"agree": 13, "disagree": 0}, "on_each_pair's_order": {"agree": 61, "disagree": 0, "too_close_to_tell": 17}}, "all methods": {"on_each_member's_sign": {"agree": 2, "disagree": 10, "too_close_to_tell": 1}, "on_each_pair's_order": {"agree": 34, "disagree": 20, "too_close_to_tell": 24}}, "HSE06-D3(BJ) against r²SCAN+rVV10": {"on_each_member's_sign": {"agree": 13, "disagree": 0}, "on_each_pair's_order": {"agree": 64, "disagree": 0, "too_close_to_tell": 14}, "mean_difference": -0.128, "mean_absolute_difference_as_percent_of_the_mean_size": 25.4, "mean_absolute_difference_in_changes_between_members_as_percent_of_their_mean_size": 19.3}, "rev-vdW-DF2 against r²SCAN+rVV10": {"on_each_member's_sign": {"agree": 13, "disagree": 0}, "on_each_pair's_order": {"agree": 61, "disagree": 0, "too_close_to_tell": 17}, "mean_difference": 0.0623, "mean_absolute_difference_as_percent_of_the_mean_size": 12.1, "mean_absolute_difference_in_changes_between_members_as_percent_of_their_mean_size": 26.1}, "CCSD(T) on a cluster against r²SCAN+rVV10": {"on_each_member's_sign": {"agree": 13, "disagree": 0}, "on_each_pair's_order": {"agree": 58, "disagree": 0, "too_close_to_tell": 20}, "mean_difference": -0.0169, "mean_absolute_difference_as_percent_of_the_mean_size": 8.1, "mean_absolute_difference_in_changes_between_members_as_percent_of_their_mean_size": 18.4}, "RPBE against r²SCAN+rVV10": {"on_each_member's_sign": {"agree": 2, "disagree": 10, "too_close_to_tell": 1}, "on_each_pair's_order": {"agree": 37, "disagree": 16, "too_close_to_tell": 25}, "mean_difference": 0.606, "mean_absolute_difference_as_percent_of_the_mean_size": 117.8, "mean_absolute_difference_in_changes_between_members_as_percent_of_their_mean_size": 29.2}, "ωB97M-V on a cluster against r²SCAN+rVV10": {"on_each_member's_sign": {"agree": 13, "disagree": 0}, "on_each_pair's_order": {"agree": 58, "disagree": 0, "too_close_to_tell": 20}, "mean_difference": -0.0569, "mean_absolute_difference_as_percent_of_the_mean_size": 16.4, "mean_absolute_difference_in_changes_between_members_as_percent_of_their_mean_size": 23.9}}}, {"quantity": "the reaction energy, in eV", "methods_and_checks": ["Plane-wave PAW DFT on slabs in the DFT code, with no zero-point terms. A learned potential proposed the structures, r²SCAN+rVV10 converged them, and any other method is a single point on those. This sort of step missed our check against measurements. Against 3 measured activation energies of hydrides' and HCl's sticking on Si(001) and Ge(001), with zero-point terms added and the lowest of our mechanisms for each, r²SCAN+rVV10 was off by 0.33 eV on average (98% of their mean size), and too low in each. On the same structures the error was 0.26 eV (77%) in HSE06-D3(BJ), 0.21 eV (62%) in rev-vdW-DF2, 0.19 eV (57%) in RPBE. An apparent activation energy of sticking is only a rough measure of the saddle's energy from the gas. RPBE has no dispersion term, so can put a state that dispersion binds, as it does a large adsorbed molecule, far too high. The methods' agreement is therefore also counted without it. A value “on a cluster” is a hybrid's on the slab, corrected to the named method on a cluster that is cut from it, and so isn't independent of that hybrid's."], "members": [{"member": "AsH₃(g) → AsH₂* + H*", "r²SCAN+rVV10": -1.98, "HSE06-D3(BJ)": -2.11, "rev-vdW-DF2": -1.66, "RPBE": -1.15}, {"member": "BH₃(g) → BH₂* + H*", "r²SCAN+rVV10": -1.55, "CCSD(T) on a cluster": -1.52, "HSE06-D3(BJ)": -1.54, "rev-vdW-DF2": -1.24, "RPBE": -0.87, "ωB97M-V on a cluster": -1.49}, {"member": "B₂H₆(g) → BH₃* + BH₃(g)", "note": "Its own record lists a doubt.", "r²SCAN+rVV10": 0.84, "CCSD(T) on a cluster": 0.72, "HSE06-D3(BJ)": 0.88, "rev-vdW-DF2": 0.99, "RPBE": 1.25, "ωB97M-V on a cluster": 0.79}, {"member": "GeH₄(g) → GeH₃* + H*", "r²SCAN+rVV10": -1.88, "CCSD(T) on a cluster": -1.99, "HSE06-D3(BJ)": -1.99, "rev-vdW-DF2": -1.55, "RPBE": -1.05, "ωB97M-V on a cluster": -1.97}, {"member": "Ge₂H₆(g) → GeH₃* + GeH₃*", "note": "Its own record lists a doubt.", "r²SCAN+rVV10": -2.09, "HSE06-D3(BJ)": -2.31, "rev-vdW-DF2": -1.77, "RPBE": -0.9}, {"member": "PH₃(g) → PH₂* + H*", "r²SCAN+rVV10": -1.74, "CCSD(T) on a cluster": -1.82, "HSE06-D3(BJ)": -1.82, "rev-vdW-DF2": -1.41, "RPBE": -0.91, "ωB97M-V on a cluster": -1.8}, {"member": "SiHCl₃(g) → SiHCl₂* + Cl*", "r²SCAN+rVV10": -1.63, "CCSD(T) on a cluster": -1.77, "HSE06-D3(BJ)": -1.86, "rev-vdW-DF2": -1.38, "RPBE": -0.45, "ωB97M-V on a cluster": -1.78}, {"member": "SiH₂Cl₂(g) → SiHCl₂* + H*", "r²SCAN+rVV10": -1.85, "CCSD(T) on a cluster": -1.96, "HSE06-D3(BJ)": -2.01, "rev-vdW-DF2": -1.53, "RPBE": -0.82, "ωB97M-V on a cluster": -1.96}, {"member": "SiH₂Cl₂(g) → SiH₂Cl* + Cl*", "r²SCAN+rVV10": -1.63, "CCSD(T) on a cluster": -1.76, "HSE06-D3(BJ)": -1.83, "rev-vdW-DF2": -1.38, "RPBE": -0.59, "ωB97M-V on a cluster": -1.76}, {"member": "SiH₃CH₃(g) → SiH₂CH₃* + H*", "r²SCAN+rVV10": -1.79, "CCSD(T) on a cluster": -1.89, "HSE06-D3(BJ)": -1.91, "rev-vdW-DF2": -1.46, "RPBE": -0.88, "ωB97M-V on a cluster": -1.87}, {"member": "SiH₄(g) → SiH₃* + H*", "r²SCAN+rVV10": -1.74, "CCSD(T) on a cluster": -1.82, "HSE06-D3(BJ)": -1.85, "rev-vdW-DF2": -1.4, "RPBE": -0.93, "ωB97M-V on a cluster": -1.8}, {"member": "Si₂H₆(g) → SiH₃* + SiH₃*", "r²SCAN+rVV10": -2.08, "CCSD(T) on a cluster": -2.28, "HSE06-D3(BJ)": -2.29, "rev-vdW-DF2": -1.76, "RPBE": -0.91, "ωB97M-V on a cluster": -2.27}, {"member": "Si₂H₆(g) → Si₂H₅* + H*", "r²SCAN+rVV10": -1.89, "HSE06-D3(BJ)": -2.05, "rev-vdW-DF2": -1.56, "RPBE": -0.92}], "agreement": {"margin": 0.03, "all methods but RPBE and CCSD(T) on a cluster and ωB97M-V on a cluster": {"on_each_member's_sign": {"agree": 13, "disagree": 0}, "on_each_pair's_order": {"agree": 68, "disagree": 1, "too_close_to_tell": 9}}, "all methods": {"on_each_member's_sign": {"agree": 13, "disagree": 0}, "on_each_pair's_order": {"agree": 44, "disagree": 13, "too_close_to_tell": 21}}, "HSE06-D3(BJ) against r²SCAN+rVV10": {"on_each_member's_sign": {"agree": 13, "disagree": 0}, "on_each_pair's_order": {"agree": 69, "disagree": 1, "too_close_to_tell": 8}, "mean_difference": -0.129, "mean_absolute_difference_as_percent_of_the_mean_size": 7.8, "mean_absolute_difference_in_changes_between_members_as_percent_of_their_mean_size": 16.2}, "rev-vdW-DF2 against r²SCAN+rVV10": {"on_each_member's_sign": {"agree": 13, "disagree": 0}, "on_each_pair's_order": {"agree": 68, "disagree": 0, "too_close_to_tell": 10}, "mean_difference": 0.3, "mean_absolute_difference_as_percent_of_the_mean_size": 17.2, "mean_absolute_difference_in_changes_between_members_as_percent_of_their_mean_size": 8.5}, "RPBE against r²SCAN+rVV10": {"on_each_member's_sign": {"agree": 13, "disagree": 0}, "on_each_pair's_order": {"agree": 49, "disagree": 11, "too_close_to_tell": 18}, "mean_difference": 0.914, "mean_absolute_difference_as_percent_of_the_mean_size": 52.4, "mean_absolute_difference_in_changes_between_members_as_percent_of_their_mean_size": 42.9}, "CCSD(T) on a cluster against r²SCAN+rVV10": {"on_each_member's_sign": {"agree": 10, "disagree": 0}, "on_each_pair's_order": {"agree": 42, "disagree": 0, "too_close_to_tell": 3}, "mean_difference": -0.104, "mean_absolute_difference_as_percent_of_the_mean_size": 6.6, "mean_absolute_difference_in_changes_between_members_as_percent_of_their_mean_size": 9.3}, "ωB97M-V on a cluster against r²SCAN+rVV10": {"on_each_member's_sign": {"agree": 10, "disagree": 0}, "on_each_pair's_order": {"agree": 40, "disagree": 0, "too_close_to_tell": 5}, "mean_difference": -0.086, "mean_absolute_difference_as_percent_of_the_mean_size": 5.9, "mean_absolute_difference_in_changes_between_members_as_percent_of_their_mean_size": 11.5}}}]}